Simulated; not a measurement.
{"formula": "Zn4Al3", "space_group": "C2/m", "property": "orbital make-up of the electronic states", "method": {"name": "r²SCAN, with Löwdin's projections of the states", "program": "our DFT code", "known_error": "In our tests on 61 crystals, our DFT code and VASP agreed within 0.05 eV on a centre and 1 point on a share nine times in ten, but another choice of orbitals often changes a share by 10 to 60% of itself, and typically moves a centre by 0.1 eV, or by 0.3 for an early metal's d and 0.7 for a metal's p."}, "notes": ["Our DFT code projects the states on free atoms' orbitals, made orthogonal by Löwdin's method, and our own script averages over energy, so counts and shares are approximate.", "A shell's centre is the mean energy of the middle 80% of its filled states, over all its element's atoms, and its marks are the means around their 10% and 90% points. Its count includes its share of the bonds, so a formally empty shell has one too.", "In our tests against measurement (in arXiv:1505.05245 and arXiv:2007.11150), r²SCAN put the d states of Zn and Cd 1.6 to 3.2 eV too high.", "Energies are from the Fermi level, and states are counted down to −17 eV. A shell may have gaps between its marks, so its centre is a mean and needn't be a level. Weight in a distant band can pull a mark far out, and the centre too.", "Densities of states are of both spins, and are converged to about 5%, except beside narrow peaks and in dips. Those at the Fermi level are averaged over about 0.1 eV, so beside a steep edge they take in its tail."], "caution": "Some of these results are doubtful; see the notes after them.", "structure": {"cell": {"a": 13.286, "b": 2.872, "c": 6.285, "beta": 112.47}, "sites": [["Zn", "4i", 0.0901, 0, 0.7023], ["Zn", "4i", 0.3861, 0, 0.6223], ["Al", "2a", 0, 0, 0], ["Al", "4i", 0.2243, 0, 0.1663]], "relaxed_in": "r²SCAN", "starting_structure": "a calculated one from the Alexandria database"}, "values": {"filled_shells": {"Zn 3d": {"electrons_per_atom": 10.0, "centre_eV": -7.96, "lower_mark_eV": -8.5, "upper_mark_eV": -7.5}, "Al 3p": {"electrons_per_atom": 2.7, "centre_eV": -4.22, "lower_mark_eV": -8.7, "upper_mark_eV": -0.9}}, "states_at_the_fermi_level_per_eV_per_atom": 0.3, "mean_states_per_eV_per_atom_in_ranges_from_the_fermi_level": {"−1.5 to 0 eV": 0.29, "−0.3 to 0 eV": 0.3, "0 to 0.3 eV": 0.29, "0 to 1.5 eV": 0.33}, "shares_at_the_fermi_level_percent": {"Al 3p": 40, "Zn 3d": 2, "the rest": 58}, "states_at_the_fermi_level_per_eV_per_atom_of_its_element": {"Zn 3d": 0.011, "Al 3p": 0.28}}, "ground_state": {"method": "r²SCAN", "program": "our DFT code", "energy_above_hull_meV_per_atom": 82, "magnetic_order": "none"}, "notes_on_the_results": {"notes": ["Within 1.5 eV of the Fermi level the density of states, per eV and atom and averaged over about 0.1 eV, is highest (0.35) at +0.95 eV. Within 1.5 eV of the Fermi level it is lowest (0.24) at −0.90 eV.", "The rest of the states lies in shells that aren't named, such as most elements' outer s, or in no orbital, as between the atoms. At the Fermi level it is so large that the named shells are a poor description. Most metals' empty p shells aren't projected on, so their neighbours' counts and shares take in part of that weight.", "The remaining notes are on the crystal's structure and ground state.", "Another structure of this formula, one from Alexandria in space group P-1, lies 36 meV per atom below the crystal."]}, "run_times": {"this_property": ["Our DFT code, r²SCAN single point with density of states (7 atoms, 1,014 k-points, 6,348-point k-mesh for the density of states): 50 s on 16 vCPUs (Intel Xeon)."]}}